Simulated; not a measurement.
{"property": "capture of carriers at a defect's level", "host": "wurtzite AlN", "formula": "AlN", "space_group": "P6_3mc", "defect": "Hf on a site of Al next to a vacancy of N", "symbol": "Hf_Al–v_N", "level": "(+2/+1)", "series": ["Capture at the levels of Hf_Al–v_N in wurtzite AlN", "Capture at the (+2/+1) level of Hf_Al in wurtzite AlN, alone and with a neighbouring defect", "Capture at the (+2/+1) level of v_N in wurtzite AlN, alone and with a neighbouring defect"], "method": "Every value is calculated by DFT, and not measured, in our plane-wave PAW DFT code. Each is under its method's name: the screened hybrid HSE06; DD-r²SCAN, which is r²SCAN with a share of 1/ε∞ = 0.236 of unscreened exact exchange; the middle-range hybrid HISS; or plain r²SCAN, whose gap is too narrow. The cell has 160 sites, on r²SCAN's lattice, with one mean-value k-point and smooth cutoffs centred on 480 eV (HSE06 and HISS) and 510 eV (DD-r²SCAN and r²SCAN). Each charge's start came from a search of many sites, shapes and spins in r²SCAN and HSE06, on an earlier build. HSE06 relaxed those starts. To find two states that a downhill path joins, one charge's structure is then given the other charge and relaxed. Each method relaxed both states at those spins, and followed each along the line through the minima, with closed shells kept unpolarised. Lower electronic states were searched for at both minima's structures, and not at the other points. The points take a looser SCF tolerance than the default, which moved a test's energy by under 0.2 meV. Where the carrier leaves its orbital on the defect, the difference of the two curves is extended as a straight line. Levels have Kumagai and Oba's correction (Phys. Rev. B 89, 195205), and count from that method's own band edges. The ions beyond the cell are added, as a second vibration that a point charge displaces, to the relaxation energies, Huang–Rhys factors, light, barriers and cross-sections. Cross-sections follow Alkauskas, Yan and Van de Walle (Phys. Rev. B 90, 075202), on each method's anharmonic curves. All take HSE06's electron–phonon coupling with the bands within 26 meV of the edge, uncorrected for the cell's charge, and a point charge's Sommerfeld factor at HSE06's harmonic mean mass. That analysis is by our own code. There is no spin–orbit coupling, dispersion term, vibrational entropy or narrowing of the gap by vibrations.", "lab_check": {"result": "This kind missed most of the marks that were set before it was compared with measurements. Only its levels passed. The figures are HSE06's, mostly for Si, Ge and GaN, and no gate oxide or silicon nitride was checked.", "levels": "Passed in HSE06 and DD-r²SCAN, and missed in the other two. 55 of 57 were found, and missed by 0.13 eV on average (10% of the gap), and by up to 0.67. DD-r²SCAN's missed by 0.13, HISS's by 0.18 and r²SCAN's by 0.28. Differences within a host missed by 0.14 eV, which is 90% of their mean size, though those over 0.2 eV had the right sign in 93% of pairs. The only three in oxides (Ga₂O₃ and ZnO) were all about 0.4 eV too shallow (34 to 71% of their depth). HSE06's gaps of GaN and AlN are 8% too narrow, and the other hybrids' 5 to 16% too wide. Oxides' gaps may be further off.", "relaxation_energies": "Missed. 20 were too large by 0.17 eV on average (53% of the measured mean), as an offset and not a factor, and the other hybrids' were larger still. In GaN about 0.07 eV of that comes from how the measured ones are defined. Changes within a host were good to 28%, and those over 0.1 eV had the right sign in 96% of pairs. Ten phonon energies were 37% too low, largely as they leave out the ions beyond the cell.", "light": "Missed. All 16 energies were too low, by 0.45 eV on average (17%; DD-r²SCAN's missed by 12% and HISS's by 11%) and by up to 1.3 in ZnO, though changes over 0.2 eV within a host all had the right sign. Ten widths in GaN were within 11% on average, but their order was unreliable.", "cross_sections": "Missed badly. 30 of 44 got a value. The 16 that release under three times their relaxation energy were off by a median factor of 10, and by up to 10⁵. The other 14 were off by a median factor of about 6,000, and by up to 10¹⁰ or more, nearly all too low, as were all 7 at attractive centres.", "barriers": "Missed. The cross-sections' own had a value for only 11, which missed by 0.02 eV on average, or as much as their size. Of the 16 classical barriers on the curves, 8 were under 0.1 eV, and the rest were 0.12 to 2.3 eV. So a high barrier or a small cross-section here doesn't show that the real capture is slow."}, "known_error": "A random sample, of 69 levels of 25 defects, was repeated in HSE06 in a cell about twice as large, at one k-point. In gaps over 2 eV the levels moved by 0.3% of the gap on average, the relaxation energies by 1.5% of their mean and the barriers by 5% of theirs. In narrower gaps those were 1.3%, 7% and 27%, the last mostly in a few cases. Cross-sections typically moved under twofold, but at worst by over 10⁵ (in Ge). By the later, fuller set of those repeats, about one in nine distances between the minima, and one in seven Huang–Rhys factors, moved by 10% or more. Searching 26 crossings in all coordinates changed their barriers by about 20% of their mean, and lowered 5 by over 0.1 eV. In a small cell, VASP's HSE06 repeated 172 sums of the two relaxation energies to 0.3% of their mean in the wider gaps, and to 0.5% in the narrower. In one more it ended in another electronic state, and was 55% higher. A barrier that rests on an extended curve is rough. Searching 61 defects again, with three times the random moves, found a lower state at 7 of their 183 stable charges (4%).", "definitions": "Q is the mass-weighted distance along the straight line from the higher charge's minimum (x = 0) to the lower's (x = 1). A charge's relaxation energy is its energy at the other's structure above its own minimum. Its phonon energy is from the cell's curvature along Q about that minimum, and its Huang–Rhys factor counts the phonons in its relaxation. A barrier on the curves is the least classical energy at which the two states meet, with the carrier at its band's edge. Tunnelling or a crossing off the line can make a real activation energy far lower, and a repulsive centre's field adds to it. Marcus's is (released − λ)²/4λ, for the mean relaxation energy λ, where the two are within twofold. A capture is inverted if it releases more than the final charge's relaxation energy. Light's energies are vertical ones, between the level and that band's edge. They're given where they lie in the gap and both charges keep the carrier on the defect, and don't show that it glows. A width is at half height, for a Gaussian. It takes one vibration along the line for all those in the cell, and so is narrower than they would give wherever soft and stiff ones both take part. A cross-section is for direct capture by many phonons alone, into one final structure, and is the coefficient over √(3kT/m), with the density-of-states mass. It leaves out capture through excited or hydrogen-like states, other vibrations, Auger capture and light, so a real one can be far larger. The carrier is taken to be in its band, though many oxides trap holes by themselves. A host's atom between the sites, with an empty site beside it, has sometimes just swung aside by about 1 Å, with its bonds whole. A small v is a vacancy.", "notes_with_values_in_HSE06_unless_they_name_another_method": ["Some of these results are doubtful; see the notes after them."], "band_gap_eV": {"HSE06": 5.59, "DD-r²SCAN": 6.65, "HISS": 6.62, "r²SCAN": 4.91}, "level_above_valence_band_eV": {"HSE06": 2.83, "DD-r²SCAN": 3.29, "HISS": 3.32, "r²SCAN": 2.25}, "distance_between_the_minima_u½Å": {"HSE06": 1.52, "DD-r²SCAN": 1.56, "HISS": 1.56, "r²SCAN": 1.52}, "longest_move_of_an_atom_Å": {"HSE06": 0.14, "DD-r²SCAN": 0.13, "HISS": 0.14, "r²SCAN": 0.13}, "part_of_each_relaxation_energy_from_ions_beyond_the_cell_eV": 0.2, "states": [{"charge": 2, "net_spin_μB": 0, "structure_in_HSE06": "One Hf lies on a 4-fold site of Al, with 4 N at 2.00 to 2.84 Å. A 4-fold site of N is empty, 1.76 Å from the Hf.", "relaxation_energy_eV": {"HSE06": 0.72, "DD-r²SCAN": 0.75, "HISS": 0.78, "r²SCAN": 0.7}, "phonon_energy_meV": {"HSE06": 43, "DD-r²SCAN": 43, "HISS": 44, "r²SCAN": 42}, "Huang_Rhys_factor": {"HSE06": 14.0, "DD-r²SCAN": 15.0, "HISS": 15.0, "r²SCAN": 14.0}}, {"charge": 1, "net_spin_μB": 1, "structure_in_HSE06": "One Hf lies on a 4-fold site of Al, with 4 N at 2.04 to 2.88 Å. A 4-fold site of N is empty, 1.72 Å from the Hf.", "relaxation_energy_eV": {"HSE06": 0.73, "DD-r²SCAN": 0.77, "HISS": 0.79, "r²SCAN": 0.72}, "phonon_energy_meV": {"HSE06": 45, "DD-r²SCAN": 45, "HISS": 46, "r²SCAN": 44}, "Huang_Rhys_factor": {"HSE06": 14.0, "DD-r²SCAN": 14.0, "HISS": 15.0, "r²SCAN": 13.0}}], "electron_capture": {"reaction": "Hf_Al–v_N(+2) + e⁻ → Hf_Al–v_N(+1)", "centre": "attractive", "energy_released_eV": {"HSE06": 2.76, "DD-r²SCAN": 3.35, "HISS": 3.3, "r²SCAN": 2.66}, "barrier_rests_on_an_extended_curve_in": "HSE06, DD-r²SCAN, HISS and r²SCAN", "Marcus's_barrier_eV": {"HSE06": 1.42, "DD-r²SCAN": 2.21, "HISS": 2.02, "r²SCAN": 1.34}, "emitted_light_eV": {"HSE06": 2.03, "DD-r²SCAN": 2.59, "HISS": 2.51, "r²SCAN": 1.94}, "its_width_at_0_K_eV": {"HSE06": 0.5, "DD-r²SCAN": 0.51, "HISS": 0.52, "r²SCAN": 0.5}, "absorbed_light_that_frees_the_carrier_eV": {"HSE06": 3.48, "DD-r²SCAN": 4.11, "HISS": 4.07, "r²SCAN": 3.36}, "doubts_on_the_cross_section": "In HSE06 the capture releases over three times its relaxation energy, where one vibration gives far too little, and other routes usually take over. The coupling along the line is very weak, as it is where symmetry forbids it, so other vibrations, or a band just past the edge, may carry the capture. An attractive centre often captures much faster through its hydrogen-like states.", "direct_multiphonon_cross_section_at_300_K_cm²": {"HSE06": "under 1e-24", "DD-r²SCAN": "under 1e-24", "HISS": "under 1e-24", "r²SCAN": "under 1e-24"}, "in_HSE06": {"coupling_eV_per_u½Å": 0.0011, "coupling_taken_at": "Hf_Al–v_N(+1)", "Sommerfeld_factor_at_300_K": 22.0}}, "hole_capture": {"reaction": "Hf_Al–v_N(+1) + h⁺ → Hf_Al–v_N(+2)", "centre": "repulsive", "energy_released_eV": {"HSE06": 2.83, "DD-r²SCAN": 3.29, "HISS": 3.32, "r²SCAN": 2.25}, "Marcus's_barrier_eV": {"HSE06": 1.52, "DD-r²SCAN": 2.11, "HISS": 2.06, "r²SCAN": 0.83}, "emitted_light_eV": {"HSE06": 2.11, "DD-r²SCAN": 2.54, "HISS": 2.54, "r²SCAN": 1.55}, "its_width_at_0_K_eV": {"HSE06": 0.5, "DD-r²SCAN": 0.51, "HISS": 0.52, "r²SCAN": 0.49}, "absorbed_light_that_frees_the_carrier_eV": {"HSE06": 3.57, "DD-r²SCAN": 4.06, "HISS": 4.11, "r²SCAN": 2.97}, "doubts_on_the_cross_section": "In HSE06 the capture releases over three times its relaxation energy, where one vibration gives far too little, and other routes usually take over. The coupling along the line is very weak, as it is where symmetry forbids it, so other vibrations, or a band just past the edge, may carry the capture. The coupling is that of one of several orbitals of nearly the same energy, so the carrier's own may differ.", "direct_multiphonon_cross_section_at_300_K_cm²": {"HSE06": "under 1e-24", "DD-r²SCAN": "under 1e-24", "HISS": "under 1e-24", "r²SCAN": "under 1e-24"}, "in_HSE06": {"coupling_eV_per_u½Å": 0.0016, "coupling_taken_at": "Hf_Al–v_N(+2)", "Sommerfeld_factor_at_300_K": 0.0011}}, "agreement_between_methods": {"the_level_lies": {"in the gap's upper half": "HSE06 and HISS", "in the gap's lower half": "DD-r²SCAN and r²SCAN"}, "the_lower_barrier_on_the_curves_is": {"the electron's": "HSE06, DD-r²SCAN and HISS", "the hole's": "r²SCAN"}, "the_electron's_capture_is": {"inverted": "HSE06, DD-r²SCAN, HISS and r²SCAN"}, "the_hole's_capture_is": {"inverted": "HSE06, DD-r²SCAN, HISS and r²SCAN"}, "range_of_λ_among_the_hybrids_as_percent_of_its_mean": 7}, "atoms_in_HSE06": {"orbital_that_takes_the_carrier": "By Löwdin's projections at x = 0.5 and one k-point, which can make like atoms differ, it has 38% on Hf1 (mostly d), 12% on Al2 (mostly p) and 12% on Al1 (mostly p), and 2% on the half of the atoms that is furthest from the defect.", "bonds_and_near_distances_that_change_most_Å_from_+2_to_+1": ["Al1–Al3 3.263 → 3.090", "Al3–Al2 3.264 → 3.091", "Al2–Hf1 3.136 → 3.011", "N6–Al5 1.927 → 1.872", "N5–Al4 1.926 → 1.872", "N1–Hf1 2.001 → 2.052", "N2–Hf1 2.001 → 2.051", "N4–Hf1 2.840 → 2.878", "Al2–N7 1.840 → 1.877"], "shortest_distances_between_a_vacancy's_neighbours_Å": ["Al–Hf 3.10 → 2.98 (3.07 in the perfect crystal)", "Al–Hf 3.14 → 3.01 (3.11 in the perfect crystal)", "Al–Hf 3.14 → 3.01 (3.11 in the perfect crystal)", "Al–Al 3.26 → 3.09 (3.07 in the perfect crystal)", "Al–Al 3.26 → 3.09 (3.07 in the perfect crystal)", "Al–Al 3.24 → 3.24 (3.11 in the perfect crystal)"], "columns": "atom | place at x = 0, in Å from the defect's middle | move to x = 1, in Å | moments at x = 0 and 1, in μB | Bader charges likewise", "about_those_places": "The cell is periodic, and some of these atoms lie nearer to each other, or to the defect's middle, by their images in the next cell than by these places."}, "curves_in_HSE06": {"columns": "x | Q in u½Å | the cell's energy in eV above its own minimum, of Hf_Al–v_N(+2) | of Hf_Al–v_N(+1). Brackets mark a point that the curve leaves out, as one charge's electrons are changing their state there or before it, and a dash one that wasn't obtained.", "points": ["-2.31 | -3.52 | 2.594 | –", "-1.68 | -2.56 | 1.394 | –", "-1.09 | -1.66 | 0.595 | –", "-0.52 | -0.79 | 0.137 | (1.043)", "0.00 | 0.00 | 0.000 | 0.533", "0.25 | 0.38 | 0.032 | 0.303", "0.50 | 0.76 | 0.129 | 0.136", "0.75 | 1.14 | 0.292 | 0.034", "1.00 | 1.52 | 0.522 | 0.000", "1.51 | 2.30 | 1.195 | 0.145", "2.03 | 3.09 | 2.183 | 0.606", "2.55 | 3.89 | 3.483 | 1.406", "3.10 | 4.72 | 5.161 | 2.605"]}, "host_crystal": {"primitive_cell_Å": ["3.1071 0.0000 0.0000", "-1.5536 2.6908 0.0000", "0.0000 0.0000 4.9789"], "supercell_matrix": [[-4, 0, 0], [1, -2, 2], [2, 5, 0]], "nearest_image_Å": 12.4, "means_over_directions_in_r²SCAN": {"optical_permittivity": 4.24, "static_permittivity": 8.23, "mean_longitudinal_optical_phonon_meV": 113}, "masses_of_one_band_and_valley_in_HSE06": {"electron": {"density_of_states": 0.3, "harmonic_mean": 0.3}, "hole": {"density_of_states": 1.6, "harmonic_mean": 0.64}}}, "notes_on_the_results": {"notes_with_values_in_HSE06_unless_they_name_another_method": ["In the search for starts this pair at +2 lay above its separated parts at every Fermi level, so there it isn't bound, and would last only while they can't move."]}, "run_times": ["HSE06 relaxation and search for lower electronic states in our DFT code, 3 runs (159 atoms): 15 to 22 s each on one H100.", "HSE06 in our DFT code: both charges' relaxations, the points of both curves, and the searches for lower electronic states (159 atoms): 197 s on one H100.", "HSE06 relaxation of the perfect supercell, and band edges in the primitive cell, in our DFT code (160 atoms): 16 s on one H200.", "HSE06 electron–phonon couplings with the band edges in our DFT code (159 atoms): 78 s on one H100.", "DD-r²SCAN in our DFT code: both charges' relaxations, the points of both curves, and the searches for lower electronic states (159 atoms): 171 s on one H100.", "DD-r²SCAN relaxation of the perfect supercell, and band edges in the primitive cell, in our DFT code (160 atoms): 17 s on one H200.", "HISS in our DFT code: both charges' relaxations, the points of both curves, and the searches for lower electronic states (159 atoms): 167 s on one H100.", "HISS relaxation of the perfect supercell, and band edges in the primitive cell, in our DFT code (160 atoms): 34 s on one H200.", "r²SCAN in our DFT code: both charges' relaxations, the points of both curves, and the searches for lower electronic states (159 atoms): 449 s on 32 vCPUs (Intel Xeon 6975P-C).", "r²SCAN relaxation of the perfect supercell, and band edges in the primitive cell, in our DFT code (160 atoms): 12 s on one H200."]}